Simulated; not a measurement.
{"formula": "Er2BiO2", "space_group": "I4/mmm", "property": "Bader charges", "method": {"name": "r²SCAN, with Bader's analysis of the density", "program": "our DFT code", "known_error": "In our tests on ten compounds of lanthanides with 4f in the core, our DFT code's charge on the lanthanide was 0.03 to 0.08 e higher than VASP's, and no other element's differed by more."}, "notes": ["A Bader charge is not an oxidation state: in a salt it's usually smaller, and in an alloy it also counts how the atoms share the space.", "Our own script averages the atoms' charges, and gives any maximum of the density on a bond between two like atoms of a non-metal or metalloid to those atoms.", "Electrons between the atoms, as in an electride, count as an atom's unless the density has a maximum there.", "The values leave out spin–orbit coupling.", "The remaining notes are on the crystal's structure and ground state.", "Er is calculated as trivalent, with its 4f electrons held in the core, so their moment and levels are left out. Its PAW file is pslibrary's, regenerated with an added f projector that was set by agreement with VASP.", "The ground state's values with spin–orbit coupling are our DFT code's without it, plus the changes that VASP finds in r²SCAN, since our DFT code can't add it with our PAW files that hold 4f electrons in the core."], "structure": {"cell": {"a": 3.821, "c": 13.333}, "sites": [["Er", "4e", 0, 0, 0.3311], ["Bi", "2a", 0, 0, 0], ["O", "4d", 0, 0.5, 0.25]], "relaxed_in": "r²SCAN", "starting_structure": "a calculated one from the Materials Project"}, "values": {"mean_charges_e": {"Er": 2.03, "Bi": -1.23, "O": -1.41}, "mean_basin_volumes_Å3": {"Er": 14.7, "Bi": 42.9, "O": 12.6}}, "ground_state": {"method": "r²SCAN", "program": "our DFT code", "energy_above_hull_meV_per_atom": 0, "magnetic_order_without_4f_moments": "none"}, "run_times": {"this_property": ["Our DFT code, r²SCAN single point with Bader charges (5 atoms, 972 k-points): 10 s on 4 vCPUs (AMD EPYC)."]}}